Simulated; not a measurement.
{"material": "amorphous SiO₂/largely crystalline HfO₂ with an oxide layer of 75% Al and 25% B", "family": "dipole layers between amorphous silica and largely crystalline hafnia", "design": {"dopant": "Al", "codopant": "B", "share": 25}, "added_cations_1e14_per_cm2": {"Al": 5.44, "B": 1.81}, "method": "Learned potentials made this structure. NEP89 quenched the two films, and PET-MAD relaxed them, and then, with every mass set to 25 u, melted the middle of the stack at 5000 K, held it at 3200 K for 4.5 ps, cooled it to 1400 K in 9 ps and then to 100 K, and relaxed it. r²SCAN at 500 eV (PAW, Γ point, dipole correction) then relaxed it for up to 12 steps, towards 0.12 eV/Å. Atoms tagged 0 stayed where the potentials put them, and those tagged 2 moved as one body. The undoped stacks' and crystalline oxides' values were calculated beforehand in the DFT code, with the same PAW files. A threshold shift is the vacuum step of a blank, which is the same stack with a layer of HfO₂, less this stack's.", "check_against_measurements": "This method missed its check: for six elements, differences between mean shifts were 0.32 V off, where 0.25 was allowed and predicting no change gives 0.44. That supports a large change's direction, and not its size. The other quantities are unchecked. Measured with Al alone, in other stacks: +40 mV for each 10¹⁴/cm² (Suarez-Segovia et al., IEEE Electron Device Letters), and +0.12 V for 0.56 nm of its oxide (Zheng et al., IEEE Transactions on Electron Devices, 2022). No measured shift was compared for B.", "limits": "There is no silicon channel, gate metal or fixed charge, and the layer was put at the interface by hand. The potentials have no explicit long-range electrostatics. PET-MAD's energies favour large dipoles more than r²SCAN's do, so it probably exaggerates differences between layers. The slab's free faces can set its gap. The melt's height is fixed by an assumed volume for each oxide, which the added thickness mostly repeats.", "note": "This is one small glass. Its step scatters from glass to glass by 0.6 to 1.2 V, depending on the layer, so only the mean of many is a prediction. A state's shares are as the DFT code divides it among the atoms, and another division would give other shares.", "zero_of_the_shifts": "The blank only adds HfO₂ to HfO₂, which should shift nothing, yet its vacuum step lies 0.26 ± 0.05 V from that of the stack with no layer, for an unknown cause. So the zero of these shifts is unsure by about that much, and those from the blank were mostly more negative than the measured ones.", "threshold_shift_of_all_cells_V": {"mean": 0.13, "standard_error": 0.077, "cells": 128, "mean_from_the_stack_with_no_layer": 0.394}, "r2SCAN": {"vacuum_step_hafnia_less_silica_eV": -2.144, "slab_gap_eV": 3.938, "highest_filled_state_shares": {"O": 0.95, "Si": 0.02, "Hf": 0.0, "Al": 0.03, "B": 0.0}, "lowest_empty_state_shares": {"O": 0.39, "Si": 0.0, "Hf": 0.61, "Al": 0.0, "B": 0.0}, "threshold_shift_V": 0.848, "largest_force_left_eV_per_angstrom": 0.106, "dopants": {"Al": {"effective_coordination_number": 3.95, "oxygen_bond_angstrom": 1.783, "share_of_its_oxygens_on_Si": 0.25, "share_of_its_oxygens_on_Hf": 0.7}, "B": {"effective_coordination_number": 2.99, "oxygen_bond_angstrom": 1.372, "share_of_its_oxygens_on_Si": 0.5, "share_of_its_oxygens_on_Hf": 0.5}}, "Si_O_Si_bridges": 42, "oxygens_on_one_Si": 12, "O_O_bonds": 0}, "structure_from_the_learned_potentials": {"cell_angstrom": [10.5, 10.5, 29.0], "elements": "O O Si O O O O Si O O O Si O O O Si O Si Si O O O O O O O Si O Si Si O O O Si O O Si O Si O Si O O O O Si O O Si O Si O O O O Si O O Si O O Si Si O O Si Si O Si Si O O O O Hf O O O O O O O O O Hf Hf O Hf Hf O O Hf O Hf O O O Hf O Hf Hf O O O O O O Hf Hf O O O Hf Hf O O Hf O Hf O O Hf O O O Hf O O O O Hf Hf O Hf O O O Hf O O O O Hf Hf O O Al Al Al O O Al B O B O O Al O O Al O O O", "tags": "10001001100001100100101100100110101011111001100111110011100001001111001122121112221222121112211211212121222122111212121122221221111222112111212111111111111111111111", "positions_angstrom": [[6.434, 9.802, 9.843], [10.329, 9.98, 5.708], [3.38, 1.358, 6.411], [6.757, 5.049, 8.605], [4.179, 6.95, 12.582], [6.169, 8.656, 5.908], [4.841, 9.188, 8.09], [3.744, 8.448, 12.13], [6.625, 4.622, 15.673], [3.032, 5.545, 5.483], [8.821, 7.913, 5.784], [7.364, 7.682, 6.451], [7.902, 3.769, 6.636], [7.747, 7.708, 10.66], [0.994, 0.587, 15.68], [0.332, 0.782, 6.526], [10.494, 8.426, 7.816], [3.596, 2.269, 9.434], [10.331, 9.633, 8.905], [9.469, 2.91, 8.632], [9.955, 3.176, 11.052], [4.723, 3.605, 9.232], [8.414, 7.727, 13.243], [4.31, 0.911, 10.131], [10.488, 4.592, 6.928], [1.016, 7.548, 5.517], [0.338, 3.162, 9.709], [3.54, 8.05, 6.145], [9.413, 3.357, 7.071], [4.708, 5.444, 12.376], [2.501, 2.823, 15.712], [0.295, 0.471, 8.13], [1.938, 2.495, 9.849], [10.304, 8.426, 6.186], [5.919, 5.058, 13.429], [1.853, 0.997, 6.09], [0.646, 8.838, 11.704], [5.372, 5.387, 10.918], [4.484, 9.603, 14.81], [10.345, 1.867, 13.726], [2.488, 1.178, 15.92], [9.912, 2.078, 6.204], [6.963, 6.157, 6.147], [7.214, 3.528, 10.735], [0.81, 4.692, 9.387], [3.625, 4.202, 6.249], [1.872, 6.428, 7.648], [2.145, 8.518, 12.232], [7.568, 8.721, 9.433], [4.141, 8.826, 10.612], [6.045, 4.341, 9.888], [2.944, 1.093, 17.498], [3.558, 1.579, 8.018], [3.666, 2.724, 5.559], [3.718, 8.345, 15.523], [4.846, 9.895, 9.618], [3.58, 0.444, 15.022], [4.324, 0.111, 5.944], [2.386, 6.914, 6.164], [5.187, 4.408, 6.616], [7.48, 7.823, 8.05], [8.765, 7.127, 11.788], [4.714, 9.126, 6.489], [2.556, 3.998, 7.472], [10.318, 7.463, 11.411], [10.072, 1.213, 15.168], [8.568, 3.939, 11.578], [4.506, 9.402, 13.203], [6.7, 4.818, 6.993], [1.29, 4.928, 7.884], [8.649, 5.53, 11.575], [8.807, 9.741, 9.325], [6.344, 5.694, 23.453], [1.094, 8.448, 21.692], [6.513, 3.282, 17.769], [1.086, 5.72, 21.501], [2.802, 4.53, 19.832], [0.534, 4.099, 13.647], [0.944, 7.172, 17.714], [4.598, 8.45, 21.681], [4.596, 0.475, 21.496], [6.344, 0.444, 23.448], [6.208, 7.034, 19.111], [2.842, 5.695, 23.447], [9.847, 9.568, 21.99], [8.092, 1.731, 23.086], [10.212, 8.089, 15.408], [8.093, 6.98, 23.083], [1.252, 0.582, 19.393], [1.054, 9.52, 18.126], [9.615, 2.393, 16.168], [4.594, 1.733, 23.079], [4.593, 3.198, 21.69], [4.554, 0.433, 19.371], [6.352, 4.614, 19.841], [9.844, 8.133, 23.517], [3.914, 6.679, 17.536], [7.887, 0.658, 19.343], [6.342, 8.135, 23.505], [4.61, 5.686, 19.307], [4.594, 6.985, 23.074], [8.36, 2.458, 18.605], [6.342, 2.885, 23.514], [2.979, 1.825, 19.776], [1.09, 3.196, 21.69], [9.841, 5.691, 23.453], [8.1, 8.445, 21.692], [1.098, 5.882, 19.403], [9.839, 4.315, 21.983], [9.84, 2.883, 23.51], [6.362, 9.858, 19.884], [7.627, 10.24, 17.541], [8.142, 6.161, 19.464], [2.84, 4.316, 21.983], [9.735, 10.076, 19.704], [2.847, 8.134, 23.504], [6.542, 8.444, 17.636], [9.847, 0.442, 23.462], [2.67, 3.144, 18.247], [5.994, 1.759, 19.04], [2.841, 2.884, 23.51], [2.847, 9.567, 21.979], [8.099, 0.469, 21.505], [4.595, 5.72, 21.497], [9.815, 4.66, 19.692], [1.092, 1.731, 23.082], [2.848, 0.443, 23.447], [0.655, 2.231, 18.511], [4.622, 9.356, 18.015], [6.622, 2.016, 16.303], [9.827, 3.654, 17.701], [6.344, 4.316, 21.984], [8.09, 3.191, 21.69], [1.091, 6.982, 23.081], [4.344, 5.18, 15.16], [7.945, 4.908, 17.806], [8.091, 5.719, 21.501], [2.344, 4.326, 14.33], [10.057, 7.188, 19.88], [2.856, 9.741, 19.863], [1.089, 0.473, 21.501], [6.926, 7.215, 16.193], [6.35, 9.568, 21.979], [2.822, 8.375, 18.231], [0.763, 9.549, 10.229], [8.466, 7.855, 18.238], [7.24, 0.451, 15.935], [9.426, 8.888, 14.118], [7.899, 5.77, 16.175], [9.655, 5.415, 16.158], [10.388, 9.64, 12.866], [3.623, 6.636, 15.82], [10.029, 3.177, 13.482], [1.226, 4.549, 17.785], [5.668, 4.932, 14.762], [1.97, 6.068, 15.321], [2.815, 7.08, 19.709], [0.402, 6.678, 16.046], [8.832, 0.076, 15.035], [8.722, 3.482, 13.136], [10.112, 8.482, 18.615], [4.552, 3.995, 17.97], [5.97, 9.812, 15.465], [3.451, 4.447, 12.694]]}, "structure_after_r2SCAN": {"cell_angstrom": [10.5, 10.5, 29.0], "elements": "O O Si O O O O Si O O O Si O O O Si O Si Si O O O O O O O Si O Si Si O O O Si O O Si O Si O Si O O O O Si O O Si O Si O O O O Si O O Si O O Si Si O O Si Si O Si Si O O O O Hf O O O O O O O O O Hf Hf O Hf Hf O O Hf O Hf O O O Hf O Hf Hf O O O O O O Hf Hf O O O Hf Hf O O Hf O Hf O O Hf O O O Hf O O O O Hf Hf O Hf O O O Hf O O O O Hf Hf O O Al Al Al O O Al B O B O O Al O O Al O O O", "tags": "10001001100001100100101100100110101011111001100111110011100001001111001122121112221222121112211211212121222122111212121122221221111222112111212111111111111111111111", "positions_angstrom": [[6.408, 9.752, 9.886], [10.329, 9.98, 5.708], [3.38, 1.358, 6.411], [6.757, 5.049, 8.605], [4.081, 6.881, 12.498], [6.169, 8.656, 5.908], [4.841, 9.188, 8.09], [3.685, 8.389, 12.057], [6.444, 4.398, 15.589], [3.032, 5.545, 5.483], [8.821, 7.913, 5.784], [7.364, 7.682, 6.451], [7.902, 3.769, 6.636], [7.762, 7.669, 10.618], [0.863, 0.411, 15.526], [0.332, 0.782, 6.526], [10.494, 8.426, 7.816], [3.597, 2.265, 9.432], [10.331, 9.633, 8.905], [9.469, 2.91, 8.632], [9.937, 3.105, 11.034], [4.723, 3.605, 9.232], [8.362, 7.562, 13.188], [4.312, 0.903, 10.128], [10.488, 4.592, 6.928], [1.016, 7.548, 5.517], [0.338, 3.146, 9.698], [3.54, 8.05, 6.145], [9.413, 3.357, 7.071], [4.624, 5.386, 12.291], [2.374, 2.643, 15.575], [0.295, 0.471, 8.13], [1.937, 2.481, 9.848], [10.304, 8.426, 6.186], [5.807, 4.989, 13.368], [1.853, 0.997, 6.09], [0.601, 8.774, 11.695], [5.368, 5.386, 10.874], [4.383, 9.431, 14.722], [10.167, 1.717, 13.611], [2.349, 1.002, 15.798], [9.912, 2.078, 6.204], [6.963, 6.157, 6.147], [7.167, 3.457, 10.698], [0.808, 4.678, 9.388], [3.625, 4.202, 6.249], [1.872, 6.428, 7.648], [2.097, 8.491, 12.238], [7.565, 8.714, 9.426], [4.059, 8.801, 10.55], [6.043, 4.325, 9.865], [2.735, 0.898, 17.392], [3.558, 1.579, 8.018], [3.666, 2.724, 5.559], [3.602, 8.148, 15.351], [4.829, 9.882, 9.614], [3.482, 0.268, 14.951], [4.324, 0.111, 5.944], [2.386, 6.914, 6.164], [5.187, 4.408, 6.616], [7.48, 7.823, 8.05], [8.753, 7.026, 11.719], [4.714, 9.126, 6.489], [2.556, 3.998, 7.472], [10.312, 7.382, 11.381], [9.936, 1.035, 15.041], [8.529, 3.855, 11.516], [4.503, 9.318, 13.113], [6.7, 4.818, 6.993], [1.29, 4.928, 7.884], [8.644, 5.441, 11.462], [8.795, 9.748, 9.306], [6.095, 5.488, 23.334], [0.845, 8.242, 21.573], [6.285, 3.075, 17.657], [0.836, 5.515, 21.382], [2.559, 4.318, 19.723], [0.446, 3.927, 13.589], [0.741, 6.953, 17.624], [4.349, 8.244, 21.562], [4.347, 0.269, 21.377], [6.095, 0.238, 23.329], [5.979, 6.824, 18.985], [2.592, 5.49, 23.328], [9.597, 9.362, 21.871], [7.843, 1.525, 22.966], [10.08, 7.908, 15.372], [7.844, 6.774, 22.964], [1.006, 0.378, 19.278], [0.807, 9.315, 18.012], [9.465, 2.191, 16.06], [4.345, 1.527, 22.96], [4.343, 2.993, 21.571], [4.312, 0.227, 19.247], [6.11, 4.401, 19.733], [9.594, 7.927, 23.398], [3.714, 6.497, 17.427], [7.638, 0.458, 19.237], [6.092, 7.93, 23.386], [4.382, 5.484, 19.184], [4.344, 6.779, 22.955], [8.131, 2.253, 18.498], [6.092, 2.679, 23.395], [2.731, 1.61, 19.669], [0.84, 2.99, 21.571], [9.592, 5.485, 23.334], [7.851, 8.239, 21.573], [0.866, 5.671, 19.292], [9.59, 4.109, 21.864], [9.591, 2.677, 23.391], [6.117, 9.651, 19.766], [7.45, 10.029, 17.453], [7.903, 5.964, 19.35], [2.591, 4.11, 21.864], [9.49, 9.862, 19.599], [2.598, 7.929, 23.385], [6.311, 8.245, 17.497], [9.598, 0.237, 23.343], [2.443, 2.942, 18.143], [5.757, 1.546, 18.915], [2.592, 2.678, 23.391], [2.598, 9.362, 21.86], [7.85, 0.263, 21.386], [4.346, 5.514, 21.378], [9.585, 4.452, 19.588], [0.843, 1.526, 22.963], [2.599, 0.238, 23.328], [0.43, 2.034, 18.418], [4.381, 9.15, 17.905], [6.465, 1.803, 16.209], [9.608, 3.444, 17.603], [6.095, 4.11, 21.865], [7.841, 2.986, 21.571], [0.842, 6.776, 22.962], [4.189, 5.01, 15.064], [7.72, 4.702, 17.71], [7.842, 5.513, 21.382], [2.26, 4.174, 14.208], [9.822, 6.986, 19.757], [2.611, 9.535, 19.741], [0.84, 0.267, 21.382], [6.698, 6.986, 16.086], [6.101, 9.362, 21.86], [2.579, 8.168, 18.136], [0.724, 9.527, 10.248], [8.224, 7.646, 18.118], [7.119, 0.256, 15.855], [9.333, 8.725, 14.077], [7.699, 5.563, 16.086], [9.452, 5.224, 16.079], [10.303, 9.523, 12.866], [3.456, 6.464, 15.71], [9.91, 3.046, 13.408], [1.006, 4.342, 17.674], [5.518, 4.775, 14.676], [1.806, 5.874, 15.236], [2.591, 6.866, 19.605], [0.227, 6.453, 15.955], [8.704, -0.112, 14.955], [8.616, 3.414, 13.079], [9.868, 8.279, 18.495], [4.318, 3.795, 17.865], [5.844, 9.596, 15.437], [3.369, 4.364, 12.571]]}, "run_times": ["melt and quench of 2 cells with the learned potential PET-MAD, 64 runs (164 atoms): 2,180 to 7,327 s each on 4 vCPUs (AMD EPYC, Intel Xeon).", "r²SCAN relaxation, 128 runs (164 atoms): 112 to 1,046 s each on 16 vCPUs (AMD EPYC, Intel Xeon).", "HSE06 single point, 4 runs (164 atoms): 366 to 703 s each on 16 vCPUs (AMD EPYC)."]}